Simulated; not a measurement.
{"formula": "La2CoCuC", "space_group": "P4/mmm", "property": "magnetic moments under pressure", "method": {"name": "r²SCAN, from cells of slightly less and more volume with the shape and atoms relaxed, at 0 K", "program": "dft", "known_error": "In our tests of r²SCAN on three strongly magnetic metals, the net moment's fall with pressure was within 12% of the measured one in two of them, but three times too small in YFe₂, and in 29 crystals whose d ln m/d ln V was 1 or more, another meta-GGA found no magnetic order in half, and typically differed by a factor of two in the rest."}, "notes": ["The remaining notes are on the crystal's structure and ground state.", "r²SCAN puts the magnetic metals Cr, Fe and Co too low in energy beside many of their compounds, so one that has been made can seem unstable, most of all where that element is among its competing phases.", "r²SCAN can give a metal moments that are too large, or that the real one lacks, and can choose the wrong order."], "values": {"log_moment_slope_with_log_volume": 3.8, "hydrostatic_bulk_modulus_GPa": 83.6}, "structure": {"cell": {"a": 5.324, "c": 3.617}, "sites": [["La", "2e", 0, 0.5, 0.5], ["Co", "1a", 0, 0, 0], ["Cu", "1c", 0.5, 0.5, 0], ["C", "1b", 0, 0, 0.5]], "relaxed_in": "r²SCAN", "starting_structure": "a calculated one from the Alexandria database"}, "ground_state": {"method": "r²SCAN", "program": "dft", "energy_above_hull_meV_per_atom": 30, "magnetic_order": "antiferromagnetic"}, "notes_on_the_results": {"notes": ["With 2% less and more volume (steps of 0.02 in ln V), and the shape and atoms relaxed, in the same magnetic order, the pressure changes by +1.73 and −1.61 GPa, which is a bulk modulus of 83.6 GPa. Each 1% of volume changes a by 0.36% and c by 0.27%.", "The integral of the spin density's size, which is 0.28 μB per atom, changes by −8.07% when squeezed and by +7.12% when stretched, so d ln m/d ln V is 3.80."]}, "run_times": {"this_property": ["r²SCAN relaxation in a fixed cell, 5 runs (10 atoms, 490 k-points, spin-polarised, 1 step): 16 to 26 s each on 16 vCPUs, summing to 1.7 min."]}}